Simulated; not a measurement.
{"material": "amorphous SiO₂/largely crystalline HfO₂ with an oxide layer of 50% Cs and 50% Tl", "family": "dipole layers between amorphous silica and largely crystalline hafnia", "design": {"dopant": "Tl", "codopant": "Cs", "share": 50}, "added_cations_1e14_per_cm2": {"Cs": 3.63, "Tl": 3.63}, "method": "Learned potentials made this structure. NEP89 quenched the two films, and PET-MAD relaxed them, and then, with every mass set to 25 u, melted the middle of the stack at 5000 K, held it at 3200 K for 4.5 ps, cooled it to 1400 K in 9 ps and then to 100 K, and relaxed it. r²SCAN at 500 eV (PAW, Γ point, dipole correction) then relaxed it for up to 12 steps, towards 0.12 eV/Å. Atoms tagged 0 stayed where the potentials put them, and those tagged 2 moved as one body. The undoped stacks' and crystalline oxides' values were calculated beforehand in the DFT code, with the same PAW files. A threshold shift is the vacuum step of a blank, which is the same stack with a layer of HfO₂, less this stack's.", "check_against_measurements": "This method missed its check: for six elements, differences between mean shifts were 0.32 V off, where 0.25 was allowed and predicting no change gives 0.44. That supports a large change's direction, and not its size. The other quantities are unchecked. No measured shift was compared for Cs. No measured shift was compared for Tl.", "limits": "There is no silicon channel, gate metal or fixed charge, and the layer was put at the interface by hand. The potentials have no explicit long-range electrostatics. PET-MAD's energies favour large dipoles more than r²SCAN's do, so it probably exaggerates differences between layers. The slab's free faces can set its gap. The melt's height is fixed by an assumed volume for each oxide, which the added thickness mostly repeats.", "note": "This is one small glass. Its step scatters from glass to glass by 0.6 to 1.2 V, depending on the layer, so only the mean of many is a prediction. A state's shares are as the DFT code divides it among the atoms, and another division would give other shares.", "zero_of_the_shifts": "The blank only adds HfO₂ to HfO₂, which should shift nothing, yet its vacuum step lies 0.26 ± 0.05 V from that of the stack with no layer, for an unknown cause. So the zero of these shifts is unsure by about that much, and those from the blank were mostly more negative than the measured ones.", "threshold_shift_of_all_cells_V": {"mean": -1.722, "standard_error": 0.103, "cells": 122, "mean_from_the_stack_with_no_layer": -1.457}, "r2SCAN": {"vacuum_step_hafnia_less_silica_eV": 1.826, "slab_gap_eV": 2.371, "highest_filled_state_shares": {"Si": 0.0, "O": 0.85, "Hf": 0.04, "Tl": 0.1, "Cs": 0.0}, "lowest_empty_state_shares": {"Si": 0.24, "O": 0.66, "Hf": 0.0, "Tl": 0.05, "Cs": 0.05}, "threshold_shift_V": -3.431, "largest_force_left_eV_per_angstrom": 0.06, "dopants": {"Cs": {"effective_coordination_number": 4.19, "oxygen_bond_angstrom": 3.015, "share_of_its_oxygens_on_Si": 0.47, "share_of_its_oxygens_on_Hf": 0.53}, "Tl": {"effective_coordination_number": 3.37, "oxygen_bond_angstrom": 2.532, "share_of_its_oxygens_on_Si": 0.25, "share_of_its_oxygens_on_Hf": 0.75}}, "Si_O_Si_bridges": 47, "oxygens_on_one_Si": 2, "O_O_bonds": 0}, "structure_from_the_learned_potentials": {"cell_angstrom": [10.5, 10.5, 30.0], "elements": "Si Si O O Si O O Si O Si Si Si O O O O Si Si O O O O Si O O O O O Si O Si O O O O O Si O Si O Si O O O O O O O O O Si O Si Si Si Si O Si O O O O O Si Si O O O O O O Si O Hf O Hf O O O O O O O O O Hf O Hf Hf O O O O O O Hf Hf O Hf Hf O O O O O O Hf Hf O Hf Hf Hf O O Hf O Hf O O Hf O Hf O O Hf Hf O Hf O O O O O O Hf O O O O Hf O Hf O O Tl Cs Tl O Cs Tl Cs Tl O O Cs O", "tags": "011000010001101000101101010110100101011010111000000101110001111011010101222121111121211212211212111121122221112122212222222212112221112211221111111111111111", "positions_angstrom": [[4.136, 7.156, 6.39], [7.359, 9.536, 12.857], [7.83, 2.453, 11.101], [8.192, 3.64, 8.709], [0.783, 10.255, 6.042], [3.46, 0.611, 9.075], [5.888, 6.121, 8.609], [4.01, 6.522, 11.677], [10.328, 5.417, 7.987], [1.398, 2.364, 6.536], [1.23, 7.497, 5.962], [7.027, 6.709, 12.637], [8.327, 9.441, 11.473], [1.045, 3.868, 6.112], [5.584, 3.576, 10.548], [9.166, 0.664, 8.908], [3.33, 0.616, 7.467], [4.938, 7.411, 9.006], [5.395, 6.383, 12.572], [4.761, 0.127, 6.928], [5.534, 1.836, 12.568], [7.981, 5.551, 13.296], [5.347, 4.935, 7.587], [5.729, 9.644, 12.468], [4.253, 4.158, 8.496], [7.308, 8.033, 13.547], [7.31, 9.97, 7.144], [1.132, 6.396, 10.093], [8.968, 8.043, 10.888], [4.71, 5.647, 6.271], [8.764, 3.45, 10.201], [0.608, 2.029, 7.917], [0.932, 1.259, 5.407], [1.153, 0.702, 10.219], [3.703, 7.352, 7.949], [2.984, 2.724, 10.452], [5.804, 9.42, 7.212], [3.399, 0.39, 11.669], [9.337, 4.775, 12.671], [8.168, 1.87, 6.762], [0.028, 1.458, 9.29], [9.794, 10.191, 6.639], [7.883, 0.19, 13.775], [5.758, 0.871, 10.414], [2.534, 6.99, 12.284], [0.265, 6.257, 5.518], [1.03, 7.616, 7.591], [5.348, 8.243, 6.144], [2.071, 10.156, 7.061], [5.714, 8.797, 8.716], [7.937, 3.423, 7.135], [10.193, 2.712, 10.227], [8.584, 0.428, 7.386], [2.721, 1.123, 10.365], [4.067, 3.884, 10.072], [0.994, 6.73, 11.695], [6.418, 3.913, 6.958], [10.377, 4.962, 6.425], [2.784, 7.264, 5.534], [4.394, 7.546, 10.504], [10.387, 7.949, 11.77], [8.979, 4.777, 11.056], [9.551, 3.416, 13.432], [0.256, 6.779, 8.756], [5.026, 0.416, 11.824], [7.697, 7.039, 11.184], [2.973, 2.084, 6.838], [9.495, 7.696, 9.369], [0.846, 8.879, 5.191], [0.28, 5.618, 12.658], [8.918, 4.305, 6.18], [6.259, 2.258, 11.125], [3.575, 0.301, 24.745], [10.195, 7.299, 23.281], [6.061, 2.05, 22.981], [8.634, 5.489, 20.556], [6.059, 5.549, 22.988], [4.721, 7.436, 21.112], [4.7, 9.189, 19.175], [7.172, 1.942, 18.967], [4.948, 3.954, 17.445], [9.952, 5.879, 19.034], [0.81, 9.048, 22.989], [4.753, 5.559, 19.468], [0.807, 5.55, 22.994], [0.763, 7.356, 19.528], [9.853, 1.63, 19.0], [2.282, 2.05, 24.373], [5.998, 0.29, 19.651], [8.823, 3.798, 24.75], [8.784, 2.055, 22.785], [4.706, 1.928, 19.214], [9.989, 0.27, 21.171], [3.537, 2.056, 22.789], [9.97, 9.032, 19.118], [10.194, 3.799, 23.278], [3.223, 2.08, 20.626], [7.181, 5.505, 19.018], [3.96, 5.705, 17.407], [8.667, 2.095, 20.626], [6.06, 9.048, 22.986], [1.96, 9.056, 19.086], [9.873, 3.776, 21.106], [3.535, 9.047, 22.792], [3.573, 3.799, 24.747], [8.781, 5.548, 22.793], [2.281, 5.548, 24.378], [3.339, 9.056, 20.684], [7.424, 3.742, 20.784], [8.588, 9.03, 20.654], [2.281, 9.048, 24.376], [0.795, 0.23, 19.577], [8.824, 0.302, 24.74], [8.822, 7.299, 24.751], [7.53, 9.048, 24.374], [9.991, 7.347, 21.16], [10.198, 0.3, 23.272], [6.382, 3.798, 24.799], [3.532, 5.548, 22.791], [7.532, 2.05, 24.37], [3.572, 7.298, 24.746], [4.948, 0.3, 23.275], [6.384, 0.301, 24.799], [1.132, 3.798, 24.805], [3.204, 5.522, 20.704], [7.53, 5.548, 24.376], [2.146, 7.284, 21.013], [5.928, 3.785, 19.397], [1.135, 0.3, 24.799], [1.132, 7.301, 24.809], [6.382, 7.3, 24.802], [7.483, 0.311, 20.988], [7.202, 9.15, 19.036], [2.103, 1.608, 18.88], [4.944, 3.799, 23.274], [8.784, 9.045, 22.791], [4.693, 3.704, 21.117], [2.175, 0.294, 21.058], [0.81, 2.051, 22.986], [4.945, 7.297, 23.275], [5.353, 7.115, 17.442], [5.954, 7.359, 19.413], [7.502, 7.292, 20.797], [2.202, 3.833, 20.475], [7.465, 2.483, 14.597], [8.272, 6.777, 16.603], [3.766, 1.955, 17.035], [4.698, 0.278, 21.194], [0.087, 0.664, 13.081], [0.762, 3.788, 18.274], [2.393, 3.998, 14.117], [8.524, 0.597, 17.33], [2.338, 6.11, 18.726], [3.611, 5.092, 11.034], [3.383, 8.89, 16.224], [3.111, 5.961, 15.729]]}, "structure_after_r2SCAN": {"cell_angstrom": [10.5, 10.5, 30.0], "elements": "Si Si O O Si O O Si O Si Si Si O O O O Si Si O O O O Si O O O O O Si O Si O O O O O Si O Si O Si O O O O O O O O O Si O Si Si Si Si O Si O O O O O Si Si O O O O O O Si O Hf O Hf O O O O O O O O O Hf O Hf Hf O O O O O O Hf Hf O Hf Hf O O O O O O Hf Hf O Hf Hf Hf O O Hf O Hf O O Hf O Hf O O Hf Hf O Hf O O O O O O Hf O O O O Hf O Hf O O Tl Cs Tl O Cs Tl Cs Tl O O Cs O", "tags": "011000010001101000101101010110100101011010111000000101110001111011010101222121111121211212211212111121122221112122212222222212112221112211221111111111111111", "positions_angstrom": [[4.136, 7.156, 6.39], [7.297, 9.459, 12.84], [7.818, 2.482, 11.106], [8.192, 3.64, 8.709], [0.783, 10.255, 6.042], [3.46, 0.611, 9.075], [5.888, 6.121, 8.609], [4.006, 6.497, 11.671], [10.328, 5.417, 7.987], [1.398, 2.364, 6.536], [1.23, 7.497, 5.962], [7.033, 6.623, 12.611], [8.259, 9.381, 11.438], [1.045, 3.868, 6.112], [5.558, 3.554, 10.578], [9.166, 0.664, 8.908], [3.33, 0.616, 7.467], [4.938, 7.411, 9.006], [5.402, 6.317, 12.517], [4.761, 0.127, 6.928], [5.511, 1.8, 12.597], [8.004, 5.476, 13.243], [5.347, 4.935, 7.587], [5.666, 9.565, 12.42], [4.253, 4.158, 8.496], [7.273, 7.953, 13.506], [7.31, 9.97, 7.144], [1.148, 6.411, 10.073], [8.94, 8.004, 10.872], [4.71, 5.647, 6.271], [8.768, 3.455, 10.211], [0.608, 2.029, 7.917], [0.932, 1.259, 5.407], [1.148, 0.674, 10.204], [3.703, 7.352, 7.949], [2.961, 2.71, 10.429], [5.804, 9.42, 7.212], [3.389, 0.376, 11.666], [9.397, 4.746, 12.658], [8.168, 1.87, 6.762], [0.03, 1.45, 9.299], [9.794, 10.191, 6.639], [7.771, 0.11, 13.764], [5.765, 0.869, 10.437], [2.542, 7.012, 12.26], [0.265, 6.257, 5.518], [1.03, 7.616, 7.591], [5.348, 8.243, 6.144], [2.071, 10.156, 7.061], [5.714, 8.797, 8.716], [7.937, 3.423, 7.135], [10.194, 2.707, 10.211], [8.584, 0.428, 7.386], [2.711, 1.104, 10.374], [4.057, 3.868, 10.078], [1.001, 6.744, 11.682], [6.418, 3.913, 6.958], [10.377, 4.962, 6.425], [2.784, 7.264, 5.534], [4.391, 7.525, 10.493], [10.37, 7.941, 11.733], [9.056, 4.784, 11.028], [9.696, 3.412, 13.402], [0.256, 6.779, 8.756], [5.021, 0.391, 11.84], [7.692, 6.97, 11.146], [2.973, 2.084, 6.838], [9.485, 7.682, 9.34], [0.846, 8.879, 5.191], [0.319, 5.636, 12.647], [8.918, 4.305, 6.18], [6.254, 2.249, 11.183], [4.519, -0.796, 24.3], [11.139, 6.202, 22.836], [7.005, 0.952, 22.536], [9.586, 4.4, 20.118], [7.003, 4.451, 22.543], [5.654, 6.318, 20.658], [5.657, 8.085, 18.747], [8.124, 0.871, 18.481], [5.904, 2.901, 16.937], [10.902, 4.796, 18.586], [1.754, 7.95, 22.544], [5.69, 4.461, 18.992], [1.752, 4.452, 22.549], [1.715, 6.268, 19.099], [10.801, 0.527, 18.557], [3.226, 0.953, 23.928], [6.936, -0.794, 19.195], [9.768, 2.701, 24.304], [9.729, 0.957, 22.34], [5.641, 0.857, 18.732], [10.915, -0.833, 20.715], [4.482, 0.959, 22.344], [10.916, 7.93, 18.664], [11.139, 2.702, 22.833], [4.179, 0.973, 20.192], [8.137, 4.406, 18.57], [4.898, 4.661, 16.959], [9.612, 1.008, 20.195], [7.004, 7.951, 22.541], [2.92, 7.96, 18.644], [10.814, 2.68, 20.614], [4.48, 7.95, 22.347], [4.517, 2.701, 24.302], [9.726, 4.451, 22.348], [3.225, 4.45, 23.933], [4.28, 7.96, 20.256], [8.348, 2.643, 20.345], [9.531, 7.949, 20.214], [3.225, 7.95, 23.931], [1.735, -0.883, 19.143], [9.768, -0.796, 24.294], [9.766, 6.202, 24.306], [8.474, 7.95, 23.929], [10.923, 6.25, 20.706], [11.142, -0.798, 22.827], [7.327, 2.7, 24.354], [4.476, 4.451, 22.346], [8.476, 0.953, 23.924], [4.516, 6.201, 24.301], [5.892, -0.798, 22.83], [7.329, -0.796, 24.354], [2.076, 2.7, 24.36], [4.159, 4.428, 20.271], [8.474, 4.45, 23.931], [3.086, 6.184, 20.578], [6.874, 2.702, 18.979], [2.079, -0.797, 24.354], [2.076, 6.204, 24.364], [7.326, 6.202, 24.356], [8.402, -0.768, 20.525], [8.162, 8.07, 18.57], [3.057, 0.478, 18.436], [5.888, 2.701, 22.829], [9.728, 7.948, 22.346], [5.628, 2.617, 20.665], [3.104, -0.806, 20.622], [1.754, 0.954, 22.541], [5.889, 6.2, 22.83], [6.311, 6.03, 16.992], [6.896, 6.267, 18.995], [8.435, 6.208, 20.341], [3.157, 2.736, 19.986], [7.473, 2.43, 15.024], [9.277, 5.994, 16.336], [4.462, 0.95, 16.594], [5.631, -0.796, 20.726], [-0.064, 0.624, 13.202], [1.693, 2.722, 17.918], [2.413, 3.533, 13.883], [9.451, -0.393, 16.9], [3.289, 5.044, 18.26], [3.571, 5.094, 10.989], [4.466, 7.91, 15.906], [4.069, 5.006, 15.271]]}, "run_times": ["melt and quench of 2 cells with the learned potential PET-MAD, 64 runs (156 atoms): 1,880 to 4,487 s each on 4 vCPUs (AMD EPYC, Intel Xeon).", "r²SCAN relaxation, 124 runs (156 atoms): 123 to 1,184 s each on 16 vCPUs (AMD EPYC, Intel Xeon).", "HSE06 single point, 4 runs (156 atoms): 455 to 1,571 s each on 16 vCPUs (AMD EPYC, Intel Xeon)."]}